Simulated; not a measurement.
{"reaction": "[Al(tBu)3]2 → 2 Al(tBu)3", "what": "Splitting the dimer of tris(tert-butyl)aluminium, in the gas", "ligands": {"tBu": "tert-butyl"}, "about": "Each species is calculated as one uncharged molecule in vacuum, in its lowest form found, whatever its form in a real solid, liquid or vapour. Molecules are chosen to fill series, and some have never been made.", "series": ["Splitting the dimer of M(tBu)3, in the gas", "Splitting the dimer of AlZ3, in the gas"], "method": {"program": "The DFT code, in Gaussian basis sets, with all electrons and scalar relativity (X2C).", "structures": "Shapes, conformers and spins were searched with the learned potential OrbMol-v2. The lowest few of each spin were then relaxed in PBE0-D3(BJ), which also gave the harmonic vibrations. That used x2c-TZVPPall on C and H, and the energies' basis on other atoms.", "energies": "Single points on those structures, each with a search for lower electronic states, in x2c-TZVPPall (quadruple zeta from K on) with added diffuse functions, and with no counterpoise correction. Open shells are unrestricted, and so is a singlet where that lowers it. Each species has the spin that is lowest in ωB97M-V, which is the main method. ωB97M(2) is a double hybrid.", "thermal_terms": "An ideal gas at 1 bar, of rigid rotors with PBE0-D3(BJ)'s unscaled harmonic vibrations. The entropy of modes under about 100 cm⁻¹ is damped by Grimme's formula. Only one conformer counts, so entropies and free energies of floppy molecules are rough. All the methods share these terms, and the spin–orbit shift.", "charges_and_bond_orders": "Intrinsic charges and spin populations come from the DFT code's own form of intrinsic atomic orbitals, and bond orders are Wiberg–Mayer indices in similar orbitals.", "spin_orbit_coupling": "Only degenerate radicals' first-order lowering is counted, from their PBE0 orbitals, or for a free atom from the DFT code's built-in PBE atom."}, "check_against_measurements": "On 20 measured enthalpies of splitting dimers (halides of Li, Na, K, Al, Ga, In, Sn and Fe, and Al2Me6), ωB97M-V is off by a mean of 5 kJ/mol (3.1%), and passes the marks that were set beforehand. Its changes between like molecules are 14% off, and 28 of the 28 clear ones have the right sign. The other methods' mean errors are PBE0-D3(BJ) 3.7%, r²SCAN-D4 3.7%, ωB97M(2) 2.9%, CCSD(T) 1.5% on 12. CCSD(T)'s leaves out 2 cases with a free Cu atom or opposed spins, withheld by a rule made after this check showed that such values can be far off.", "check_of_the_search": "Of 139 random reactions that were searched again, with 2.5 times the effort and other random starts, 0 of 263 species and 2 of 32 saddles came out over 4 kJ/mol lower. The largest fall in a barrier was 41 kJ/mol (13%). The reaction enthalpies moved by a mean of 0.1 kJ/mol (0.04%). That leaves out 1 whose repeat hadn't ended.", "products_less_reactants": {"enthalpy_at_298_K_kJ_per_mol": {"ωB97M-V": 48.4, "PBE0-D3(BJ)": 44.8, "r²SCAN-D4": 43.0, "ωB97M(2)": 39.1}, "agreement": "The 4 values agree on its sign. They span 9 kJ/mol, or 19% of ωB97M-V's.", "its_parts_kJ_per_mol": {"ωB97M-V electronic energy": 53.8, "spin–orbit shift": 0.0, "PBE0-D3(BJ) zero-point energy": -3.9, "heating to 298 K": -1.4}, "PBE0-D3(BJ)_entropy_at_298_K_J_per_mol_K": 197, "ωB97M-V_Gibbs_energy_at_1_bar_kJ_per_mol": {"298 K": -10, "500 K": -53, "700 K": -95}, "D3(BJ)_dispersion's_part_of_PBE0's_value_kJ_per_mol": 48.7}, "ceilings_on_the_rate": {"method": "A rough ceiling, as no path was searched: the equilibrium constant, times the rate at which the two products would rejoin if every collision of hard spheres 5 Å across did so, and at most kT/h. A barrier to rejoining, a change of spin or the need to line up makes the real rate lower, perhaps by powers of ten. It's the forward rate alone, in the high-pressure limit, so a small molecule at a reactor's pressure can be far slower, and a surface far faster. The rates aren't checked against measurements, and an error of 10 kJ/mol changes one 8-fold at 300 °C. The methods share their entropies, whose error can be tenfold too, and isn't in the spread.", "200 °C": "In every method it's at the cap that kT/h sets, 10^13.0 per s, so the energies don't limit it.", "300 °C": "In every method it's at the cap that kT/h sets, 10^13.1 per s, so the energies don't limit it.", "400 °C": "In every method it's at the cap that kT/h sets, 10^13.1 per s, so the energies don't limit it."}, "species": [{"species": "[Al(tBu)3]2", "name": "tris(tert-butyl)aluminium dimer", "formula": "C24H54Al2", "spin": "singlet", "starts_relaxed": {"by the learned potential": 72, "by DFT, until clearly higher": 3}, "in_PBE0-D3(BJ)": {"bonds_to_the_centre": [{"ligand": "tBu", "count": 6, "distances_Å": {"Al–C": 2.01}, "bond_order": 0.76, "relaxed_force_constant_N_per_m": 183, "ligand's_intrinsic_charge_e": -0.33}], "angles_degrees": {"C–Al–C": [118, 119, 120]}, "distance_between_the_centres_Å": 4.848, "bond_order_between_the_centres": 0.0, "centre's_charge_e": {"intrinsic": 0.97, "Bader": 2.25}, "dipole_moment_D": 0.01, "highest_filled_level_eV": -6.4, "orbital_gap_eV": 6.1, "zero_point_energy_kJ_per_mol": 1907.3, "entropy_at_298_K_J_per_mol_K": 934, "strongest_harmonic_infrared_bands_[cm⁻¹,km/mol]": [[588, 179], [2944, 350], [2993, 885], [3080, 214], [3121, 119]], "atoms_Å": "Al 0.000 0.000 0.000; C -0.897 0.421 2.824; C -1.325 -0.200 1.498; C -2.709 0.349 1.155; C -1.440 -1.718 1.691; H -0.818 1.509 2.765; H -1.643 0.200 3.600; H 0.060 0.041 3.187; H -3.115 -0.072 0.235; H -2.704 1.436 1.048; H -3.416 0.111 1.962; H -0.487 -2.179 1.972; H -2.153 -1.947 2.496; H -1.802 -2.226 0.793; C -0.643 2.932 -0.537; C -0.477 4.270 0.182; C -1.464 4.302 1.344; C -0.862 5.396 -0.784; H -0.536 2.126 0.209; H -1.650 2.824 -0.961; H 0.078 2.778 -1.342; H -2.492 4.178 0.974; H -1.433 5.248 1.889; H -1.285 3.502 2.065; H -0.790 6.379 -0.309; H -1.904 5.276 -1.112; H -0.243 5.418 -1.683; C 0.164 0.159 -2.948; C -0.446 -0.681 -1.828; C -1.942 -0.812 -2.095; C 0.172 -2.084 -1.877; H 1.245 0.272 -2.849; H -0.274 1.159 -2.996; H -0.023 -0.318 -3.920; H -2.451 0.156 -2.078; H -2.110 -1.250 -3.089; H -2.441 -1.461 -1.372; H -0.013 -2.547 -2.857; H -0.254 -2.755 -1.124; H 1.256 -2.071 -1.734; Al 1.450 4.575 0.686; C 4.162 4.233 -0.465; C 2.779 4.782 -0.808; C 2.894 6.301 -0.996; C 2.355 4.166 -2.138; H 4.566 4.650 0.458; H 4.871 4.475 -1.269; H 4.158 3.145 -0.362; H 1.941 6.763 -1.277; H 3.254 6.805 -0.094; H 3.609 6.533 -1.798; H 2.277 3.077 -2.083; H 3.103 4.390 -2.911; H 1.399 4.546 -2.501; C 2.094 1.651 1.210; C 1.928 0.309 0.496; C 2.912 0.275 -0.669; C 2.318 -0.812 1.466; H 1.986 2.453 0.460; H 3.102 1.760 1.633; H 1.374 1.806 2.015; H 3.941 0.402 -0.302; H 2.882 -0.673 -1.209; H 2.730 1.071 -1.392; H 2.246 -1.797 0.995; H 3.360 -0.690 1.791; H 1.701 -0.832 2.366; C 1.277 4.405 3.633; C 1.892 5.247 2.518; C 3.388 5.374 2.790; C 1.276 6.652 2.570; H 0.196 4.294 3.530; H 1.713 3.404 3.680; H 1.461 4.879 4.608; H 3.895 4.406 2.771; H 3.553 5.808 3.787; H 3.890 6.025 2.071; H 1.460 7.111 3.551; H 1.706 7.324 1.821; H 0.193 6.641 2.423"}}, {"species": "Al(tBu)3", "name": "tris(tert-butyl)aluminium", "formula": "C12H27Al", "spin": "singlet", "starts_relaxed": {"by the learned potential": 32, "by DFT, until clearly higher": 2}, "in_PBE0-D3(BJ)": {"bonds_to_the_centre": [{"ligand": "tBu", "count": 3, "distances_Å": {"Al–C": 2.003}, "bond_order": 0.77, "relaxed_force_constant_N_per_m": 188, "ligand's_intrinsic_charge_e": -0.34}], "angles_degrees": {"C–Al–C": [120]}, "centre's_charge_e": {"intrinsic": 1.02, "Bader": 2.24}, "dipole_moment_D": 0.14, "highest_filled_level_eV": -6.4, "orbital_gap_eV": 5.63, "zero_point_energy_kJ_per_mol": 951.7, "entropy_at_298_K_J_per_mol_K": 565, "strongest_harmonic_infrared_bands_[cm⁻¹,km/mol]": [[591, 105], [831, 88], [2991, 559], [3060, 86], [3073, 198]], "atoms_Å": "Al 0.000 0.000 0.000; C -2.726 0.509 0.965; C -1.268 0.715 1.375; C -1.090 0.148 2.780; C -0.977 2.220 1.425; H -2.995 -0.551 0.927; H -3.394 0.982 1.699; H -2.955 0.945 -0.008; H -0.075 0.276 3.162; H -1.764 0.663 3.479; H -1.331 -0.916 2.828; H -1.657 2.716 2.132; H -1.115 2.709 0.456; H 0.042 2.435 1.764; C 0.957 1.593 -2.113; C -0.177 0.580 -1.908; C -1.494 1.264 -2.260; C 0.022 -0.585 -2.878; H 1.943 1.166 -1.910; H 0.970 1.945 -3.154; H 0.841 2.479 -1.480; H -2.345 0.583 -2.186; H -1.705 2.129 -1.626; H -1.462 1.627 -3.298; H 0.001 -0.220 -3.915; H 0.976 -1.092 -2.735; H -0.771 -1.333 -2.788; C 1.297 -2.143 1.535; C 1.637 -0.995 0.585; C 2.470 0.045 1.347; C 2.495 -1.556 -0.544; H 0.715 -2.926 1.039; H 0.735 -1.814 2.409; H 2.220 -2.616 1.901; H 2.789 0.872 0.704; H 3.383 -0.418 1.746; H 1.933 0.474 2.197; H 3.412 -2.001 -0.132; H 2.804 -0.792 -1.260; H 1.979 -2.343 -1.099"}}], "notes_on_the_results": {"remarks": ["The lowest dimer found is a loose pair, with no bonded bridge."]}, "run_times": ["search over shapes, conformers and spins, with the learned potential OrbMol-v2, 2 runs (40 to 80 atoms): 364 to 1,135 s each on 4 vCPUs (AMD EPYC, Intel Xeon).", "PBE0-D3(BJ) relaxations and vibrations, in the DFT code (80 atoms): 108 s on one H200.", "single points in four functionals, with PBE0's charges and bond orders, in the DFT code (80 atoms): 50 s on one H200.", "PBE0-D3(BJ) relaxations and vibrations, in the DFT code (40 atoms): 341 s on 16 vCPUs (AMD EPYC).", "single points in four functionals, with PBE0's charges and bond orders, in the DFT code (40 atoms): 201 s on 16 vCPUs (AMD EPYC)."]}